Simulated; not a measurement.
{"material": "TiAl(101) on MgF₂(110) (rutile structure)", "family": "metal films on oxides and halides", "design": {"metal": "TiAl(101)", "substrate": "MgF2(110)"}, "interface": "TiAl(101) on MgF₂(110) (rutile structure)", "metal_structure": "L1₀", "model": "A clean film on a clean face, at 0 K. It is strained to a common cell with at least six of its atoms to a layer, and never to a smaller one or a multiple of that, even where the two lattices match, so it usually meets the face at many different sites. The work of adhesion is the work to part them, or twice the metal's surface energy if that is less. The contact angle follows from it by the Young–Dupré equation.", "method": "r²SCAN+rVV10 with PAW at 450 eV, in the DFT code. The learned potential PET-MAD searched for the face's reconstruction and the film's placing, and DFT relaxed the lowest that it found, with the ceramic's lower half held and the film's outer layers rigid. There is no dipole correction. Each material's crystal and surface energy, and an insulator's band edges, were calculated once beforehand, and aren't among this design's timed runs.", "check_against_measurements": {"summary": "The work of adhesion was compared with published wetting, mostly read at second hand (Harding 1970, Ogino 1973, Li 1992, Gladkikh 2015, and others). Nearly all is of liquid drops, whose works were divided by 0.78, the median ratio of the liquids' measured tensions to the calculated surface energies. On 46 pairs, changes were 0.73 J/m² off, against 0.84 for predicting none, but changes of substrate alone were no better than predicting none, and Fe, Co and Ni on silica came out about 1 J/m² too low. So the least change is supported only for a change of metal. A single contact angle, fitted to all pairs, does better, at 0.60. Pairs that reacted in the laboratory were left out, though some are allowed here, such as Ti on MgO. The angle was not scored, and the height and the barrier are unchecked. Three pairs that were found later, on Y₂O₃ and BaTiO₃, were missed by 0.4 to 0.6 J/m², and leave those figures nearly as they are. Only 16 of the listed crystals were compared, so the rest are unchecked, as are films of Sb, Bi and compounds.", "properties": {"work of adhesion": {"bar": "missed, with an error in a change of 0.73 J/m² where at most 0.45 was allowed, and 73% of signs right where 80% were needed", "least_change_taken_as_resolved": "0.8 J/m²"}}, "failed": {"a work of adhesion's change between two substrates": "an error in a change of 0.68 J/m², against a bar of 0.45 and 0.60 for predicting no change"}}, "warnings": ["The film is perfectly ordered, and none of its elements is let gather at a face. Its contact angle is only formal."], "work_of_adhesion_J_per_m2": 0.74, "work_to_part_J_per_m2": 0.74, "work_to_part_before_sides_relax_J_per_m2": 1.11, "work_to_part_by_PET_MAD_J_per_m2": 0.5, "given_back_as_sides_relax_J_per_m2": {"film": 0.12, "ceramic": 0.25}, "contact_angle_degrees": 130, "metal_surface_energy_J_per_m2": 2.05, "ceramic_surface_energy_mean_of_both_faces_J_per_m2": 0.91, "first_layer_above_highest_ceramic_atom_angstrom": 2.15, "first_layer_to_nearest_ceramic_atom": {"Al–F": {"least_angstrom": 2.72, "mean_angstrom": 3.1, "film_atoms": 6, "film_atoms_near_the_least": 3, "near_means_within_angstrom": 0.35}, "Al–Mg": {"least_angstrom": 3.39, "mean_angstrom": 3.59, "film_atoms": 6, "film_atoms_near_the_least": 4, "near_means_within_angstrom": 0.35}, "Ti–F": {"least_angstrom": 2.04, "mean_angstrom": 2.78, "film_atoms": 6, "film_atoms_near_the_least": 3, "near_means_within_angstrom": 0.35}, "Ti–Mg": {"least_angstrom": 3.57, "mean_angstrom": 3.69, "film_atoms": 6, "film_atoms_near_the_least": 6, "near_means_within_angstrom": 0.35}}, "in_the_top_angstrom_of_a_cell_of_the_bare_face": "1 F", "area_angstrom2": 79.1, "film_principal_strains": [-0.0074, -0.0401], "angle_as_laid_between_film_shortest_in_plane_bond_and_face_shortest_repeat_degrees": 23.2, "k_mesh": [4, 3, 1], "electron_barrier_with_HSE06_edges_eV": 2.43, "ceramic_HSE06_gap_on_its_mesh_eV": 9.54, "barrier_range_over_the_middle_atoms_eV": 1.17, "barrier_definition": "The bulk's HSE06 conduction edge, lined up on the electrostatic potential at the slab's middle atoms, less the slab's r²SCAN+rVV10 Fermi level. The range is the span of those atoms' line-ups. That span is between single sites of a thin, relaxed slab, and isn't the mean's error. In 173 test designs the innermost atoms alone moved the mean by at most about 0.25 eV.", "bulk_HSE06_and_r2SCAN_edges_seconds_on_16_CPUs": 7, "crystals": ["TiAl is indexed in P4/mmm, with a = 2.806 Å, c = 4.057 Å, as DFT relaxed it. It started from the Materials Project's entry mp-1953, which PET-MAD relaxed first."], "structure_relaxed_by_PET_MAD": {"cell_angstrom": [[-6.511, 3.038, 0.0], [-6.511, -9.115, 0.0], [0.0, 0.0, 29.169]], "elements": ["F", "F", "F", "F", "Mg", "Mg", "Mg", "Mg", "Mg", "Mg", "Mg", "Mg", "F", "F", "F", "F", "F", "F", "F", "F", "F", "F", "F", "F", "F", "F", "F", "F", "Mg", "Mg", "Mg", "Mg", "Mg", "Mg", "Mg", "Mg", "F", "F", "F", "F", "F", "F", "F", "F", "F", "F", "F", "F", "F", "F", "F", "F", "Mg", "Mg", "Mg", "Mg", "Mg", "Mg", "Mg", "Mg", "F", "F", "F", "F", "F", "F", "F", "F", "F", "F", "F", "F", "Ti", "Ti", "Ti", "Ti", "Ti", "Ti", "Al", "Al", "Al", "Al", "Al", "Al", "Ti", "Ti", "Ti", "Ti", "Ti", "Ti", "Al", "Al", "Al", "Al", "Al", "Al", "Ti", "Ti", "Ti", "Ti", "Ti", "Ti", "Al", "Al", "Al", "Al", "Al", "Al", "Ti", "Ti", "Ti", "Ti", "Ti", "Ti", "Al", "Al", "Al", "Al", "Al", "Al"], "positions_angstrom": [[-9.766, -6.081, 5.5], [-9.766, -3.042, 5.5], [-3.255, -0.004, 5.5], [-3.255, -3.042, 5.5], [-9.764, -4.561, 6.635], [-9.764, -1.523, 6.635], [-3.253, 1.515, 6.635], [-3.253, -1.523, 6.635], [-6.509, -6.079, 6.85], [-6.509, -3.041, 6.85], [-6.509, 3.035, 6.85], [-6.509, -0.003, 6.85], [-11.793, -4.56, 6.673], [-5.281, -4.56, 6.673], [-5.281, 1.516, 6.673], [-5.281, -1.522, 6.673], [-7.736, -4.56, 6.669], [-7.736, -1.522, 6.669], [-7.736, -7.598, 6.669], [-1.224, -1.522, 6.669], [-9.764, -6.079, 8.052], [-9.764, -3.04, 8.052], [-3.253, -0.002, 8.052], [-3.253, -3.04, 8.052], [-6.511, -6.077, 8.766], [-6.511, -3.039, 8.766], [-6.511, 3.038, 8.766], [-6.511, -0.0, 8.766], [-6.511, -4.557, 10.04], [-6.511, -1.519, 10.04], [-6.511, -7.596, 10.04], [-6.511, 1.519, 10.04], [-9.767, -6.076, 10.04], [-9.767, -3.038, 10.04], [-3.256, -0.0, 10.04], [-3.256, -3.038, 10.04], [-8.483, -4.557, 10.04], [-8.483, -1.519, 10.04], [-8.483, -7.596, 10.04], [-1.971, -1.519, 10.04], [-11.052, -4.557, 10.04], [-4.54, -4.557, 10.04], [-4.54, 1.519, 10.04], [-4.54, -1.519, 10.04], [-6.521, -6.077, 11.376], [-6.533, -3.052, 11.347], [-6.512, 3.041, 11.38], [-6.497, 0.012, 11.36], [-9.771, -6.078, 12.014], [-9.762, -3.046, 12.03], [-3.259, 0.026, 12.042], [-3.256, -3.036, 12.004], [-9.749, -4.551, 13.298], [-9.748, -1.505, 13.248], [-3.282, 1.531, 13.333], [-3.284, -1.524, 13.25], [-6.498, -6.077, 13.363], [-6.523, -3.041, 13.309], [-6.536, 3.048, 13.379], [-6.505, 0.01, 13.338], [-11.737, -4.536, 13.388], [-5.209, -4.556, 13.328], [-5.266, 1.555, 13.445], [-5.259, -1.554, 13.282], [-7.761, -4.568, 13.427], [-7.776, -1.49, 13.306], [-7.799, -7.604, 13.413], [-1.311, -1.515, 13.336], [-9.726, -6.041, 14.508], [-9.504, -2.938, 14.574], [-3.596, -0.114, 14.575], [-3.278, -3.042, 14.539], [-4.36, -0.504, 16.558], [-7.686, -5.088, 16.772], [-3.339, -3.061, 16.598], [-5.494, 1.969, 16.782], [-6.583, -7.634, 16.808], [-8.816, -2.589, 16.572], [-9.268, -7.378, 16.799], [-6.078, -2.812, 16.63], [-1.622, -0.792, 16.662], [-10.433, -4.9, 16.755], [-5.042, -5.372, 16.65], [-7.092, -0.294, 16.624], [-7.949, -8.346, 19.078], [-4.722, -3.764, 19.001], [-6.872, 1.275, 19.046], [-9.046, -5.796, 19.063], [-10.146, -3.253, 19.003], [-5.778, -1.236, 18.993], [-4.159, 1.018, 19.022], [-7.438, -3.492, 18.997], [-3.078, -1.494, 18.967], [-11.764, -5.553, 19.056], [-6.346, -6.04, 19.038], [-8.51, -0.985, 18.962], [-2.878, 0.084, 21.361], [-6.134, -4.473, 21.361], [-8.305, 0.59, 21.361], [-10.475, -6.499, 21.361], [-11.56, -3.967, 21.361], [-7.219, -1.942, 21.361], [-5.591, 0.337, 21.361], [-8.847, -4.22, 21.361], [-4.506, -2.195, 21.361], [-13.188, -6.246, 21.361], [-7.762, -6.752, 21.361], [-9.932, -1.688, 21.361], [-4.283, -0.572, 23.669], [-7.539, -5.129, 23.669], [-3.198, -3.103, 23.669], [-5.368, 1.96, 23.669], [-6.454, -7.661, 23.669], [-8.624, -2.597, 23.669], [-9.167, -7.407, 23.669], [-5.911, -2.85, 23.669], [-1.57, -0.825, 23.669], [-10.252, -4.876, 23.669], [-4.826, -5.382, 23.669], [-6.996, -0.318, 23.669]]}, "structure_relaxed_by_DFT": {"cell_angstrom": [[-6.511, 3.038, 0.0], [-6.511, -9.115, 0.0], [0.0, 0.0, 29.169]], "elements": ["F", "F", "F", "F", "Mg", "Mg", "Mg", "Mg", "Mg", "Mg", "Mg", "Mg", "F", "F", "F", "F", "F", "F", "F", "F", "F", "F", "F", "F", "F", "F", "F", "F", "Mg", "Mg", "Mg", "Mg", "Mg", "Mg", "Mg", "Mg", "F", "F", "F", "F", "F", "F", "F", "F", "F", "F", "F", "F", "F", "F", "F", "F", "Mg", "Mg", "Mg", "Mg", "Mg", "Mg", "Mg", "Mg", "F", "F", "F", "F", "F", "F", "F", "F", "F", "F", "F", "F", "Ti", "Ti", "Ti", "Ti", "Ti", "Ti", "Al", "Al", "Al", "Al", "Al", "Al", "Ti", "Ti", "Ti", "Ti", "Ti", "Ti", "Al", "Al", "Al", "Al", "Al", "Al", "Ti", "Ti", "Ti", "Ti", "Ti", "Ti", "Al", "Al", "Al", "Al", "Al", "Al", "Ti", "Ti", "Ti", "Ti", "Ti", "Ti", "Al", "Al", "Al", "Al", "Al", "Al"], "positions_angstrom": [[-9.766, -6.081, 5.5], [-9.766, -3.042, 5.5], [-3.255, -0.004, 5.5], [-3.255, -3.042, 5.5], [-9.764, -4.561, 6.635], [-9.764, -1.523, 6.635], [-3.253, 1.515, 6.635], [-3.253, -1.523, 6.635], [-6.509, -6.079, 6.85], [-6.509, -3.041, 6.85], [-6.509, 3.035, 6.85], [-6.509, -0.003, 6.85], [-11.793, -4.56, 6.673], [-5.281, -4.56, 6.673], [-5.281, 1.516, 6.673], [-5.281, -1.522, 6.673], [-7.736, -4.56, 6.669], [-7.736, -1.522, 6.669], [-7.736, -7.598, 6.669], [-1.224, -1.522, 6.669], [-9.764, -6.079, 8.052], [-9.764, -3.04, 8.052], [-3.253, -0.002, 8.052], [-3.253, -3.04, 8.052], [-6.511, -6.077, 8.766], [-6.511, -3.039, 8.766], [-6.511, 3.038, 8.766], [-6.511, -0.0, 8.766], [-6.511, -4.557, 10.04], [-6.511, -1.519, 10.04], [-6.511, -7.596, 10.04], [-6.511, 1.519, 10.04], [-9.767, -6.076, 10.04], [-9.767, -3.038, 10.04], [-3.256, 0.0, 10.04], [-3.256, -3.038, 10.04], [-8.483, -4.557, 10.04], [-8.483, -1.519, 10.04], [-8.483, -7.596, 10.04], [-1.971, -1.519, 10.04], [-11.052, -4.557, 10.04], [-4.54, -4.557, 10.04], [-4.54, 1.519, 10.04], [-4.54, -1.519, 10.04], [-6.515, -6.078, 11.345], [-6.521, -3.047, 11.324], [-6.514, 3.04, 11.347], [-6.509, 0.01, 11.331], [-9.775, -6.08, 11.98], [-9.768, -3.046, 12.008], [-3.255, 0.021, 12.016], [-3.257, -3.041, 11.987], [-9.752, -4.555, 13.283], [-9.755, -1.515, 13.239], [-3.277, 1.529, 13.327], [-3.283, -1.525, 13.233], [-6.517, -6.087, 13.352], [-6.517, -3.045, 13.31], [-6.518, 3.046, 13.363], [-6.512, 0.01, 13.324], [-11.74, -4.531, 13.326], [-5.217, -4.57, 13.3], [-5.266, 1.544, 13.331], [-5.264, -1.553, 13.224], [-7.758, -4.56, 13.318], [-7.78, -1.493, 13.248], [-7.797, -7.626, 13.335], [-1.31, -1.514, 13.306], [-9.69, -6.041, 14.454], [-9.484, -2.948, 14.559], [-3.63, -0.114, 14.542], [-3.304, -3.046, 14.524], [-4.328, -0.498, 16.49], [-7.686, -5.07, 16.794], [-3.319, -3.05, 16.564], [-5.463, 1.954, 16.84], [-6.57, -7.63, 16.866], [-8.816, -2.581, 16.518], [-9.23, -7.379, 16.842], [-6.078, -2.804, 16.667], [-1.593, -0.782, 16.738], [-10.436, -4.912, 16.81], [-5.045, -5.379, 16.72], [-7.067, -0.289, 16.655], [-7.935, -8.35, 19.125], [-4.732, -3.766, 19.017], [-6.854, 1.274, 19.084], [-9.046, -5.803, 19.088], [-10.153, -3.262, 19.02], [-5.763, -1.225, 19.017], [-4.135, 1.008, 19.03], [-7.44, -3.481, 19.005], [-3.064, -1.503, 18.965], [-11.752, -5.553, 19.08], [-6.346, -6.033, 19.064], [-8.504, -0.99, 18.954], [-2.877, 0.077, 21.367], [-6.133, -4.48, 21.367], [-8.304, 0.583, 21.367], [-10.474, -6.506, 21.367], [-11.559, -3.974, 21.367], [-7.218, -1.948, 21.367], [-5.59, 0.33, 21.367], [-8.846, -4.227, 21.367], [-4.505, -2.202, 21.367], [-13.187, -6.252, 21.367], [-7.761, -6.759, 21.367], [-9.931, -1.695, 21.367], [-4.282, -0.578, 23.675], [-7.538, -5.136, 23.675], [-3.197, -3.11, 23.675], [-5.367, 1.953, 23.675], [-6.453, -7.668, 23.675], [-8.623, -2.604, 23.675], [-9.166, -7.414, 23.675], [-5.91, -2.857, 23.675], [-1.569, -0.832, 23.675], [-10.251, -4.882, 23.675], [-4.825, -5.389, 23.675], [-6.995, -0.325, 23.675]]}, "run_times": ["search of a film's placings with PET-MAD (120 atoms): 73 s on 16 vCPUs (AMD EPYC).", "r²SCAN+rVV10 relaxation of a slab, 5 runs (48 to 120 atoms): 45 to 306 s each on 16 vCPUs (AMD EPYC, Intel Xeon).", "r²SCAN+rVV10 levels of a slab (120 atoms): 108 s on 16 vCPUs (AMD EPYC)."]}